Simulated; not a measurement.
{"material": "ZrGe₂ on c-BN(110)", "family": "contacts to nitride semiconductors", "design": {"semiconductor": "c-BN", "face": "(110)", "contact": "ZrGe2"}, "name": "ZrGe₂ on c-BN(110)", "semiconductor": "c-BN", "semiconductor_face": "(110)", "contact": "ZrGe2", "contact_structure": "C49", "contact_space_group": "Cmcm", "spin": "none, so any magnetic order is left out", "terminating_element": null, "segregated_element": null, "method": "Periodic cells of alternating semiconductor and contact, each with two interfaces and its own orientation of the contact, which takes the strain. The learned potential PET-MAD chose each cell's endings and arrangement. Our DFT code then relaxed all but the semiconductor's middle in r²SCAN (PAW, 480 eV). A barrier joins r²SCAN's Fermi level to the bulk's HSE06 band edges through the electrostatic potential in that middle, with spin–orbit coupling in the valence edge. It and the interface energy are means of the cell's two interfaces. The interface energy is against the bulk semiconductor and the strained contact, whose strain energy is the learned potential's, at the chemical potentials given, which are in the middle of any range that is left free, and against the pure element for any added atoms. That with no reservoir has each cell at the potentials that favour it least, of those that the two crystals allow. A relaxation has settled once its forces are under 0.12 eV/Å and the next step promises under 0.03 eV, or once they are under 0.35 eV/Å and two steps have gained under 0.03 eV.", "check_against_measurements": {"summary": "This method failed its comparison with measurements on such contacts. Against published electron barriers of 13 contacts on GaN and AlN, it was 1.16 eV off (root mean square), though studies of n-type and p-type layers differ by more than that among themselves. Within one study, the difference between two contacts was 1.00 eV off, which is worse than the 0.42 eV of predicting none. AlGaN₂, BN, most compounds and interface energies are unchecked. That comparison came before the search was made to favour stoichiometric faces, and a rerun of most of its cases was still worse than predicting none. The calculated gaps of GaN and AlN are 3.15 and 5.61 eV, against a measured 3.43 (Liu et al., MRS Proceedings) and 6.02 (Physical Review B 82, 075208, 2010). So these values are this method's, and aren't known to be a real contact's.", "properties": {}}, "notes": ["every interface is clean and at 0 K; the search lets the outer 3 to 4 Å of each crystal mix, which for a reactive metal can take up most or all of the contact, as that may be only 11 Å thick", "the search is short and can miss the lowest arrangement, and the barriers have no image lowering or band bending", "the k-mesh is shifted to leave out the zone's centre, so states at a band's very edge aren't sampled; a negative barrier means that the Fermi level lies in the band, and its size is rough", "VASP supplied the band edges' small steps from the k-mesh to the true extrema, and the spin–orbit shift", "in choosing the cells, any more or less N than a stoichiometric face has was priced at whichever end of the semiconductor's range of chemical potentials favours it least"], "electron_barrier_eV": 2.48, "hole_barrier_eV": 3.3, "hse06_band_gap_eV": 5.78, "interface_energy_J_per_m2": 2.63, "interface_energy_with_no_reservoir_J_per_m2": 3.18, "values_are": "means over the cells", "cells_without_a_result": 0, "barrier_standard_error_eV": 0.19, "barrier_standard_error_is": "from the 0.27 eV by which such a contact's cells usually scatter", "chemical_potentials_against_the_elements_eV": {"B": -1.32, "N": -1.32, "Zr": -0.94, "Ge": -0.47}, "cells": [{"contact_face": "(010)", "contact_strains_percent": [0.6, -4.2], "area_angstrom2": 55.4, "formula": "B96Ge24N96Zr16", "electron_barrier_eV": 2.47, "hole_barrier_eV": 3.31, "interface_energy_J_per_m2": 2.65, "k_mesh": [4, 4, 1], "largest_force_eV_per_angstrom": 0.121, "relaxation_settled": true, "thickest_mixed_layer_angstrom": 0.0, "contact_atoms": 40, "contact_atoms_over_3.6_angstrom_from_the_semiconductors": 24, "structure_from_the_learned_potential": {"lattice_angstrom": [[0.0, 7.227, 0.0], [-7.665, 0.0, 0.0], [-1.915, 0.013, 34.213]], "species": ["Ge", "Ge", "Ge", "Ge", "Ge", "Ge", "Ge", "Ge", "Zr", "Zr", "Zr", "Zr", "N", "N", "N", "N", "N", "N", "B", "B", "B", "B", "B", "B", "N", "N", "N", "N", "B", "B", "B", "B", "B", "B", "N", "N", "N", "N", "N", "N", "N", "N", "B", "B", "B", "B", "B", "B", "N", "N", "N", "B", "B", "B", "N", "B", "B", "B", "N", "N", "N", "N", "B", "N", "B", "B", "N", "N", "N", "B", "B", "B", "N", "N", "N", "N", "N", "N", "B", "B", "B", "B", "B", "B", "N", "N", "N", "N", "N", "N", "B", "B", "B", "B", "B", "B", "N", "N", "N", "N", "N", "N", "B", "B", "B", "B", "B", "B", "N", "N", "N", "N", "N", "N", "B", "B", "B", "B", "B", "B", "N", "N", "N", "N", "N", "N", "B", "B", "B", "B", "B", "B", "N", "N", "N", "N", "N", "N", "B", "B", "B", "B", "B", "B", "B", "B", "B", "N", "N", "B", "B", "N", "B", "N", "N", "N", "N", "B", "N", "B", "B", "B", "B", "B", "N", "N", "N", "N", "B", "B", "B", "B", "B", "B", "N", "N", "N", "N", "N", "N", "N", "N", "B", "B", "B", "B", "B", "B", "N", "N", "N", "N", "B", "B", "B", "B", "B", "B", "N", "N", "N", "N", "N", "N", "Zr", "Zr", "Zr", "Zr", "Ge", "Ge", "Ge", "Ge", "Ge", "Ge", "Ge", "Ge", "Zr", "Zr", "Zr", "Zr", "Ge", "Ge", "Ge", "Ge", "Ge", "Ge", "Ge", "Ge", "Zr", "Zr", "Zr", "Zr"], "cartesian_positions_angstrom": [[-3.19, 2.948, -14.098], [-3.19, 6.562, -14.098], [-7.036, 2.948, -14.097], [-7.036, 6.561, -14.097], [-3.165, 4.758, -12.288], [-3.165, 1.145, -12.289], [-7.051, 1.144, -12.285], [-7.051, 4.758, -12.284], [-5.111, 2.945, -11.892], [-5.11, 6.559, -11.89], [-1.277, 2.976, -11.528], [-1.277, 6.59, -11.529], [-5.114, 2.637, -9.611], [-5.112, 6.259, -9.605], [-0.016, 6.261, -9.562], [-2.531, 2.649, -9.551], [-2.529, 6.264, -9.551], [-0.021, 2.646, -9.554], [-1.277, 1.826, -9.422], [-1.272, 5.443, -9.422], [-3.815, 5.569, -9.389], [-6.403, 5.556, -9.39], [-3.816, 1.952, -9.389], [-6.406, 1.939, -9.39], [-6.391, 4.48, -8.341], [-6.39, 0.864, -8.34], [-3.83, 0.871, -8.346], [-3.832, 4.482, -8.35], [-5.108, 0.008, -8.309], [-5.112, 3.615, -8.318], [-2.542, 3.586, -8.292], [-0.012, -0.032, -8.298], [-2.545, 7.2, -8.291], [-0.015, 3.587, -8.296], [-1.279, 0.842, -8.277], [-1.28, 4.458, -8.278], [-5.108, 6.311, -7.043], [-5.113, 2.706, -7.042], [0.003, 2.688, -7.02], [-2.561, 2.685, -7.021], [-7.662, 6.298, -7.017], [-2.559, 6.295, -7.018], [-6.39, 1.802, -6.992], [-6.389, 5.414, -6.992], [-3.834, 1.804, -6.993], [-1.278, 1.785, -6.983], [-1.276, 5.397, -6.986], [-3.83, 5.411, -6.994], [-3.835, 4.507, -5.756], [-6.383, 4.509, -5.754], [-3.833, 0.897, -5.757], [0.001, 3.607, -5.732], [-2.557, 3.601, -5.732], [-5.106, -0.001, -5.738], [-6.382, 0.898, -5.75], [0.006, -0.008, -5.731], [-5.11, 3.61, -5.734], [-2.553, -0.007, -5.733], [-1.282, 4.506, -5.742], [-1.273, 0.889, -5.741], [-5.113, 6.322, -4.476], [-5.103, 2.709, -4.473], [-6.387, 5.42, -4.462], [-2.549, 2.707, -4.469], [-3.834, 5.42, -4.463], [-3.826, 1.806, -4.462], [0.001, 6.32, -4.469], [-2.559, 6.321, -4.471], [0.007, 2.707, -4.468], [-6.379, 1.809, -4.458], [-1.278, 5.418, -4.456], [-1.271, 1.802, -4.459], [-1.278, 4.517, -3.194], [-1.278, 0.903, -3.194], [-6.387, 4.517, -3.194], [-6.387, 0.903, -3.194], [-3.832, 4.517, -3.194], [-3.832, 0.903, -3.194], [0.0, 0.0, -3.194], [0.0, 3.613, -3.194], [-5.11, 0.0, -3.194], [-5.11, 3.613, -3.194], [-2.555, 0.0, -3.194], [-2.555, 3.613, -3.194], [0.0, 6.323, -1.916], [0.0, 2.71, -1.916], [-5.11, 6.323, -1.916], [-5.11, 2.71, -1.916], [-2.555, 6.323, -1.916], [-2.555, 2.71, -1.916], [-6.387, 1.807, -1.916], [-6.387, 5.42, -1.916], [-3.832, 1.807, -1.916], [-3.832, 5.42, -1.916], [-1.278, 1.807, -1.916], [-1.278, 5.42, -1.916], [-6.387, 0.903, -0.639], [-6.387, 4.517, -0.639], [-3.832, 0.903, -0.639], [-3.832, 4.517, -0.639], [-1.278, 0.903, -0.639], [-1.278, 4.517, -0.639], [-5.11, 3.613, -0.639], [-5.11, 7.227, -0.639], [-2.555, 3.613, -0.639], [-2.555, 7.227, -0.639], [0.0, 3.613, -0.639], [0.0, 7.227, -0.639], [-5.11, 2.71, 0.639], [-5.11, 6.323, 0.639], [-2.555, 2.71, 0.639], [-2.555, 6.323, 0.639], [-7.665, 2.71, 0.639], [-7.665, 6.323, 0.639], [-3.832, 5.42, 0.639], [-3.832, 1.807, 0.639], [-1.278, 5.42, 0.639], [-1.278, 1.807, 0.639], [-6.387, 5.42, 0.639], [-6.387, 1.807, 0.639], [-3.832, 4.517, 1.916], [-3.832, 0.903, 1.916], [-1.278, 4.517, 1.916], [-1.278, 0.903, 1.916], [-6.387, 4.517, 1.916], [-6.387, 0.903, 1.916], [-2.555, 0.0, 1.916], [-2.555, 3.613, 1.916], [0.0, 0.0, 1.916], [0.0, 3.613, 1.916], [-5.11, 0.0, 1.916], [-5.11, 3.613, 1.916], [-2.555, 6.323, 3.194], [-2.555, 2.71, 3.194], [0.0, 6.323, 3.194], [0.0, 2.71, 3.194], [-5.11, 6.323, 3.194], [-5.11, 2.71, 3.194], [-1.278, 1.807, 3.194], [-1.278, 5.42, 3.194], [-6.387, 1.807, 3.194], [-6.387, 5.42, 3.194], [-3.832, 1.807, 3.194], [-3.832, 5.42, 3.194], [-5.108, -0.003, 4.455], [0.004, -0.001, 4.461], [-5.105, 3.609, 4.458], [-3.83, 0.896, 4.465], [-3.829, 4.514, 4.47], [-2.549, 3.617, 4.46], [-0.0, 3.614, 4.457], [-6.388, 4.509, 4.466], [-2.552, -0.002, 4.461], [-1.276, 0.899, 4.468], [-1.273, 4.517, 4.472], [-6.386, 0.901, 4.466], [-5.107, 6.316, 5.737], [-3.833, 5.414, 5.728], [-5.105, 2.698, 5.741], [-6.381, 5.412, 5.73], [-1.276, 1.802, 5.73], [-1.276, 5.42, 5.732], [-6.384, 1.799, 5.73], [-3.831, 1.792, 5.728], [-2.555, 6.312, 5.75], [0.001, 6.316, 5.755], [-2.555, 2.7, 5.75], [-0.002, 2.704, 5.748], [-5.109, -0.026, 6.987], [-2.556, -0.009, 6.99], [-5.107, 3.586, 6.99], [0.005, 3.609, 6.989], [0.007, -0.003, 6.99], [-2.553, 3.609, 6.991], [-6.387, 4.491, 7.018], [-3.829, 4.494, 7.015], [-6.388, 0.881, 7.015], [-3.829, 0.879, 7.02], [-1.274, 4.51, 7.036], [-1.276, 0.892, 7.036], [-5.106, 6.259, 8.275], [-5.104, 2.643, 8.276], [-3.843, 1.775, 8.298], [-6.374, 5.395, 8.294], [-3.842, 5.39, 8.296], [-6.371, 1.776, 8.297], [-1.278, 5.427, 8.31], [-1.275, 1.815, 8.306], [-2.558, 6.29, 8.345], [0.006, 2.678, 8.341], [0.001, 6.29, 8.337], [-2.559, 2.672, 8.34], [-2.569, 0.14, 9.391], [-2.567, 3.753, 9.385], [-7.644, 3.758, 9.386], [-7.647, 0.144, 9.381], [-5.103, 0.01, 9.427], [-5.104, 3.627, 9.424], [-3.851, 0.839, 9.552], [-6.359, 4.451, 9.547], [-3.849, 4.451, 9.55], [-6.359, 0.833, 9.551], [-1.274, 4.449, 9.604], [-1.276, 0.839, 9.603], [-5.108, 4.792, 11.523], [-5.108, 1.179, 11.526], [-1.272, 4.763, 11.892], [-1.272, 1.15, 11.892], [-3.215, 6.576, 12.281], [-3.215, 2.963, 12.281], [-6.994, 6.576, 12.297], [-6.994, 2.963, 12.297], [-3.199, 4.768, 14.09], [-3.198, 1.155, 14.09], [-7.019, 4.769, 14.107], [-7.019, 1.156, 14.107], [-5.106, 2.962, 14.9], [-1.279, 2.961, 14.913], [-5.106, 6.575, 14.9], [-1.279, 6.574, 14.913], [-7.023, 2.959, 17.099], [-3.196, 2.959, 17.092], [-7.023, 6.572, 17.099], [-3.196, 6.572, 17.091], [-5.105, 4.766, 17.12], [-1.28, 4.766, 17.114], [-5.105, 1.152, 17.12], [-1.28, 1.152, 17.114], [-7.027, 4.769, 19.301], [-3.196, 4.769, 19.314], [-7.027, 1.155, 19.301], [-3.196, 1.156, 19.314]]}, "structure_relaxed_in_r2scan": {"lattice_angstrom": [[0.0, 7.227, 0.0], [-7.665, 0.0, 0.0], [-1.895, -0.006, 34.069]], "species": ["Ge", "Ge", "Ge", "Ge", "Ge", "Ge", "Ge", "Ge", "Zr", "Zr", "Zr", "Zr", "N", "N", "N", "N", "N", "N", "B", "B", "B", "B", "B", "B", "N", "N", "N", "N", "B", "B", "B", "B", "B", "B", "N", "N", "N", "N", "N", "N", "N", "N", "B", "B", "B", "B", "B", "B", "N", "N", "N", "B", "B", "B", "N", "B", "B", "B", "N", "N", "N", "N", "B", "N", "B", "B", "N", "N", "N", "B", "B", "B", "N", "N", "N", "N", "N", "N", "B", "B", "B", "B", "B", "B", "N", "N", "N", "N", "N", "N", "B", "B", "B", "B", "B", "B", "N", "N", "N", "N", "N", "N", "B", "B", "B", "B", "B", "B", "N", "N", "N", "N", "N", "N", "B", "B", "B", "B", "B", "B", "N", "N", "N", "N", "N", "N", "B", "B", "B", "B", "B", "B", "N", "N", "N", "N", "N", "N", "B", "B", "B", "B", "B", "B", "B", "B", "B", "N", "N", "B", "B", "N", "B", "N", "N", "N", "N", "B", "N", "B", "B", "B", "B", "B", "N", "N", "N", "N", "B", "B", "B", "B", "B", "B", "N", "N", "N", "N", "N", "N", "N", "N", "B", "B", "B", "B", "B", "B", "N", "N", "N", "N", "B", "B", "B", "B", "B", "B", "N", "N", "N", "N", "N", "N", "Zr", "Zr", "Zr", "Zr", "Ge", "Ge", "Ge", "Ge", "Ge", "Ge", "Ge", "Ge", "Zr", "Zr", "Zr", "Zr", "Ge", "Ge", "Ge", "Ge", "Ge", "Ge", "Ge", "Ge", "Zr", "Zr", "Zr", "Zr"], "cartesian_positions_angstrom": [[-3.206, 3.06, -14.045], [-3.206, 6.672, -14.045], [-7.039, 3.056, -14.038], [-7.039, 6.67, -14.038], [-3.18, 4.855, -12.21], [-3.181, 1.241, -12.21], [-7.053, 1.241, -12.212], [-7.053, 4.854, -12.212], [-5.117, 3.024, -11.766], [-5.117, 6.636, -11.766], [-1.285, 3.079, -11.519], [-1.285, 6.693, -11.519], [-5.109, 2.708, -9.539], [-5.11, 6.321, -9.539], [-0.026, 6.284, -9.54], [-2.533, 2.672, -9.541], [-2.534, 6.284, -9.542], [-0.025, 2.671, -9.541], [-1.279, 1.817, -9.486], [-1.279, 5.43, -9.486], [-3.821, 5.573, -9.426], [-6.401, 5.575, -9.429], [-3.82, 1.96, -9.426], [-6.4, 1.962, -9.428], [-6.391, 4.519, -8.328], [-6.389, 0.906, -8.328], [-3.83, 0.904, -8.325], [-3.833, 4.519, -8.323], [-5.11, 0.039, -8.314], [-5.113, 3.652, -8.312], [-2.545, 3.61, -8.322], [-0.013, -0.001, -8.321], [-2.543, 7.221, -8.322], [-0.013, 3.611, -8.321], [-1.28, 0.868, -8.293], [-1.28, 4.481, -8.292], [-5.112, 6.336, -7.021], [-5.111, 2.721, -7.02], [-0.001, 2.708, -7.017], [-2.558, 2.709, -7.016], [-7.664, 6.323, -7.017], [-2.555, 6.323, -7.016], [-6.392, 1.821, -7.014], [-6.391, 5.433, -7.013], [-3.832, 1.819, -7.011], [-1.279, 1.8, -7.017], [-1.276, 5.414, -7.016], [-3.831, 5.436, -7.009], [-3.834, 4.516, -5.748], [-6.389, 4.516, -5.748], [-3.834, 0.902, -5.747], [-0.001, 3.609, -5.746], [-2.554, 3.611, -5.745], [-5.111, 0.002, -5.744], [-6.387, 0.904, -5.75], [-0.001, -0.001, -5.746], [-5.112, 3.618, -5.746], [-2.554, -0.002, -5.744], [-1.277, 4.513, -5.74], [-1.278, 0.901, -5.741], [-5.11, 6.324, -4.468], [-5.11, 2.712, -4.47], [-6.387, 5.421, -4.469], [-2.558, 2.709, -4.468], [-3.833, 5.421, -4.469], [-3.834, 1.808, -4.469], [0.001, 6.323, -4.468], [-2.557, 6.323, -4.467], [0.001, 2.708, -4.467], [-6.386, 1.808, -4.469], [-1.278, 5.421, -4.468], [-1.279, 1.807, -4.468], [-1.278, 4.517, -3.194], [-1.278, 0.903, -3.194], [-6.387, 4.517, -3.194], [-6.387, 0.903, -3.194], [-3.832, 4.517, -3.194], [-3.832, 0.903, -3.194], [0.0, 0.0, -3.194], [0.0, 3.613, -3.194], [-5.11, 0.0, -3.194], [-5.11, 3.613, -3.194], [-2.555, 0.0, -3.194], [-2.555, 3.613, -3.194], [0.0, 6.323, -1.916], [0.0, 2.71, -1.916], [-5.11, 6.323, -1.916], [-5.11, 2.71, -1.916], [-2.555, 6.323, -1.916], [-2.555, 2.71, -1.916], [-6.387, 1.807, -1.916], [-6.387, 5.42, -1.916], [-3.832, 1.807, -1.916], [-3.832, 5.42, -1.916], [-1.278, 1.807, -1.916], [-1.278, 5.42, -1.916], [-6.387, 0.903, -0.639], [-6.387, 4.517, -0.639], [-3.832, 0.903, -0.639], [-3.832, 4.517, -0.639], [-1.278, 0.903, -0.639], [-1.278, 4.517, -0.639], [-5.11, 3.613, -0.639], [-5.11, 7.227, -0.639], [-2.555, 3.613, -0.639], [-2.555, 7.227, -0.639], [0.0, 3.613, -0.639], [0.0, 7.227, -0.639], [-5.11, 2.71, 0.639], [-5.11, 6.323, 0.639], [-2.555, 2.71, 0.639], [-2.555, 6.323, 0.639], [-7.665, 2.71, 0.639], [-7.665, 6.323, 0.639], [-3.832, 5.42, 0.639], [-3.832, 1.807, 0.639], [-1.278, 5.42, 0.639], [-1.278, 1.807, 0.639], [-6.387, 5.42, 0.639], [-6.387, 1.807, 0.639], [-3.832, 4.517, 1.916], [-3.832, 0.903, 1.916], [-1.278, 4.517, 1.916], [-1.278, 0.903, 1.916], [-6.387, 4.517, 1.916], [-6.387, 0.903, 1.916], [-2.555, 0.0, 1.916], [-2.555, 3.613, 1.916], [0.0, 0.0, 1.916], [0.0, 3.613, 1.916], [-5.11, 0.0, 1.916], [-5.11, 3.613, 1.916], [-2.555, 6.323, 3.194], [-2.555, 2.71, 3.194], [0.0, 6.323, 3.194], [0.0, 2.71, 3.194], [-5.11, 6.323, 3.194], [-5.11, 2.71, 3.194], [-1.278, 1.807, 3.194], [-1.278, 5.42, 3.194], [-6.387, 1.807, 3.194], [-6.387, 5.42, 3.194], [-3.832, 1.807, 3.194], [-3.832, 5.42, 3.194], [-5.11, 0.0, 4.468], [-0.0, 0.002, 4.469], [-5.109, 3.614, 4.467], [-3.832, 0.903, 4.468], [-3.832, 4.517, 4.469], [-2.556, 3.614, 4.469], [-0.0, 3.615, 4.469], [-6.388, 4.515, 4.467], [-2.555, 0.001, 4.469], [-1.278, 0.904, 4.469], [-1.279, 4.516, 4.468], [-6.388, 0.903, 4.468], [-5.112, 6.32, 5.742], [-3.834, 5.42, 5.746], [-5.109, 2.707, 5.74], [-6.389, 5.418, 5.745], [-1.279, 1.811, 5.744], [-1.276, 5.422, 5.743], [-6.387, 1.807, 5.744], [-3.833, 1.805, 5.746], [-2.552, 6.322, 5.748], [-0.002, 6.325, 5.749], [-2.555, 2.712, 5.75], [-0.002, 2.71, 5.747], [-5.111, -0.004, 7.016], [-2.557, 0.012, 7.012], [-5.111, 3.607, 7.016], [0.002, 3.626, 7.011], [0.0, 0.014, 7.014], [-2.557, 3.628, 7.014], [-6.39, 4.515, 7.015], [-3.832, 4.514, 7.014], [-6.391, 0.903, 7.013], [-3.829, 0.9, 7.015], [-1.277, 4.528, 7.019], [-1.28, 0.916, 7.019], [-5.11, 6.286, 8.29], [-5.112, 2.672, 8.291], [-3.846, 1.802, 8.319], [-6.376, 5.415, 8.32], [-3.845, 5.415, 8.319], [-6.376, 1.8, 8.321], [-1.28, 5.455, 8.313], [-1.277, 1.843, 8.313], [-2.558, 6.324, 8.325], [0.002, 2.709, 8.324], [-0.0, 6.321, 8.326], [-2.557, 2.709, 8.325], [-2.568, 0.154, 9.426], [-2.567, 3.766, 9.425], [-7.653, 3.764, 9.425], [-7.653, 0.151, 9.425], [-5.112, 0.008, 9.484], [-5.112, 3.621, 9.484], [-3.858, 0.863, 9.538], [-6.366, 4.476, 9.541], [-3.856, 4.475, 9.538], [-6.366, 0.863, 9.542], [-1.277, 4.512, 9.539], [-1.277, 0.898, 9.539], [-5.106, 4.883, 11.517], [-5.106, 1.27, 11.518], [-1.273, 4.827, 11.765], [-1.273, 1.214, 11.765], [-3.209, 6.658, 12.209], [-3.209, 3.045, 12.211], [-7.002, 6.658, 12.216], [-7.002, 3.044, 12.215], [-3.186, 4.862, 14.046], [-3.186, 1.248, 14.045], [-7.018, 4.858, 14.04], [-7.018, 1.246, 14.041], [-5.106, 3.05, 14.83], [-1.267, 3.063, 14.827], [-5.106, 6.663, 14.83], [-1.267, 6.677, 14.827], [-7.015, 3.064, 17.015], [-3.187, 3.057, 17.01], [-7.015, 6.677, 17.015], [-3.187, 6.67, 17.01], [-5.1, 4.863, 17.06], [-1.272, 4.87, 17.055], [-5.1, 1.25, 17.06], [-1.272, 1.257, 17.055], [-7.02, 4.869, 19.243], [-3.181, 4.855, 19.239], [-7.02, 1.256, 19.243], [-3.181, 1.242, 19.239]]}}, {"contact_face": "(010)", "contact_strains_percent": [1.6, -5.2], "area_angstrom2": 55.4, "formula": "B96Ge24N96Zr16", "electron_barrier_eV": 2.5, "hole_barrier_eV": 3.28, "interface_energy_J_per_m2": 2.62, "k_mesh": [4, 4, 1], "largest_force_eV_per_angstrom": 0.167, "relaxation_settled": true, "thickest_mixed_layer_angstrom": 0.0, "contact_atoms": 40, "contact_atoms_over_3.6_angstrom_from_the_semiconductors": 24, "structure_from_the_learned_potential": {"lattice_angstrom": [[0.0, 7.227, 0.0], [-7.665, 0.0, 0.0], [-1.905, 3.626, 34.264]], "species": ["Ge", "Ge", "Ge", "Ge", "Ge", "Ge", "Ge", "Ge", "Zr", "Zr", "Zr", "Zr", "N", "N", "N", "N", "N", "N", "B", "B", "B", "B", "B", "B", "N", "N", "N", "N", "B", "B", "B", "B", "B", "B", "N", "N", "N", "N", "N", "N", "N", "N", "B", "B", "B", "B", "B", "B", "N", "N", "N", "N", "N", "B", "B", "B", "B", "B", "B", "N", "N", "N", "N", "N", "N", "B", "B", "N", "B", "B", "B", "B", "N", "N", "N", "N", "N", "N", "B", "B", "B", "B", "B", "B", "N", "N", "N", "N", "N", "N", "B", "B", "B", "B", "B", "B", "N", "N", "N", "N", "N", "N", "B", "B", "B", "B", "B", "B", "N", "N", "N", "N", "N", "N", "B", "B", "B", "B", "B", "B", "N", "N", "N", "N", "N", "N", "B", "B", "B", "B", "B", "B", "N", "N", "N", "N", "N", "N", "B", "B", "B", "B", "B", "B", "N", "B", "B", "B", "B", "B", "N", "B", "N", "N", "N", "N", "N", "B", "N", "B", "B", "B", "B", "B", "N", "N", "N", "N", "B", "B", "B", "B", "B", "B", "N", "N", "N", "N", "N", "N", "N", "N", "B", "B", "B", "B", "B", "B", "N", "N", "N", "N", "B", "B", "B", "B", "B", "B", "N", "N", "N", "N", "N", "N", "Zr", "Zr", "Zr", "Zr", "Ge", "Ge", "Ge", "Ge", "Ge", "Ge", "Ge", "Ge", "Zr", "Zr", "Zr", "Zr", "Ge", "Ge", "Ge", "Ge", "Ge", "Ge", "Ge", "Ge", "Zr", "Zr", "Zr", "Zr"], "cartesian_positions_angstrom": [[-2.562, 1.135, -14.139], [-2.562, 4.749, -14.139], [-6.392, 1.138, -14.059], [-6.392, 4.752, -14.06], [-4.49, 4.746, -12.335], [-4.49, 1.132, -12.334], [-0.626, 1.132, -12.336], [-0.626, 4.745, -12.336], [-2.558, 2.935, -11.892], [-2.558, 6.548, -11.891], [-6.391, 6.576, -11.55], [-6.389, 2.964, -11.553], [-2.557, 2.642, -9.613], [-2.558, 6.261, -9.61], [-7.644, 6.263, -9.554], [-5.139, 6.267, -9.557], [-5.135, 2.655, -9.558], [-7.639, 2.651, -9.56], [-6.386, 1.835, -9.42], [-6.39, 5.446, -9.415], [-3.854, 5.57, -9.394], [-1.259, 1.956, -9.392], [-1.264, 5.567, -9.386], [-3.853, 1.952, -9.395], [-1.273, 4.484, -8.341], [-1.27, 0.874, -8.348], [-3.838, 4.488, -8.352], [-3.84, 0.873, -8.347], [-2.557, 3.621, -8.318], [-7.646, -0.021, -8.297], [-2.555, 0.011, -8.313], [-5.123, 7.202, -8.296], [-5.124, 3.592, -8.296], [-7.651, 3.585, -8.296], [-6.383, 0.847, -8.28], [-6.39, 4.457, -8.274], [-2.555, 2.708, -7.046], [-2.555, 6.32, -7.042], [-7.669, 6.308, -7.022], [-5.106, 6.305, -7.023], [-5.107, 2.691, -7.023], [-0.005, 2.69, -7.018], [-6.387, 1.788, -6.986], [-1.277, 1.806, -6.99], [-1.276, 5.422, -6.988], [-3.833, 5.421, -6.998], [-3.833, 1.807, -6.991], [-6.387, 5.405, -6.983], [-1.282, 4.508, -5.755], [-6.387, 0.891, -5.74], [-1.282, 0.896, -5.755], [-3.827, 0.896, -5.755], [-3.832, 4.511, -5.76], [-7.666, -0.005, -5.732], [-2.554, -0.004, -5.735], [-5.106, -0.007, -5.732], [-5.111, 3.606, -5.732], [-2.557, 3.611, -5.737], [-7.666, 3.608, -5.73], [-6.389, 4.509, -5.738], [-2.553, 6.322, -4.474], [-0.005, 6.32, -4.472], [-5.111, 6.319, -4.471], [-5.108, 2.705, -4.471], [-2.554, 2.708, -4.476], [-6.386, 1.804, -4.457], [-3.83, 1.806, -4.462], [-0.003, 2.704, -4.472], [-3.83, 5.421, -4.464], [-1.278, 5.418, -4.462], [-1.279, 1.804, -4.461], [-6.389, 5.419, -4.454], [-1.278, 4.517, -3.194], [-1.278, 0.903, -3.194], [-6.387, 4.517, -3.194], [-6.387, 0.903, -3.194], [-3.832, 4.517, -3.194], [-3.832, 0.903, -3.194], [0.0, 0.0, -3.194], [0.0, 3.613, -3.194], [-5.11, 0.0, -3.194], [-5.11, 3.613, -3.194], [-2.555, 0.0, -3.194], [-2.555, 3.613, -3.194], [0.0, 6.323, -1.916], [0.0, 2.71, -1.916], [-5.11, 6.323, -1.916], [-5.11, 2.71, -1.916], [-2.555, 6.323, -1.916], [-2.555, 2.71, -1.916], [-6.387, 1.807, -1.916], [-6.387, 5.42, -1.916], [-3.832, 1.807, -1.916], [-3.832, 5.42, -1.916], [-1.278, 1.807, -1.916], [-1.278, 5.42, -1.916], [-6.387, 0.903, -0.639], [-6.387, 4.517, -0.639], [-3.832, 0.903, -0.639], [-3.832, 4.517, -0.639], [-1.278, 0.903, -0.639], [-1.278, 4.517, -0.639], [-5.11, 3.613, -0.639], [-5.11, 7.227, -0.639], [-2.555, 3.613, -0.639], [-2.555, 7.227, -0.639], [0.0, 3.613, -0.639], [0.0, 7.227, -0.639], [-5.11, 2.71, 0.639], [-5.11, 6.323, 0.639], [-2.555, 2.71, 0.639], [-2.555, 6.323, 0.639], [-7.665, 2.71, 0.639], [-7.665, 6.323, 0.639], [-3.832, 5.42, 0.639], [-3.832, 1.807, 0.639], [-1.278, 5.42, 0.639], [-1.278, 1.807, 0.639], [-6.387, 5.42, 0.639], [-6.387, 1.807, 0.639], [-3.832, 4.517, 1.916], [-3.832, 0.903, 1.916], [-1.278, 4.517, 1.916], [-1.278, 0.903, 1.916], [-6.387, 4.517, 1.916], [-6.387, 0.903, 1.916], [-2.555, 0.0, 1.916], [-2.555, 3.613, 1.916], [0.0, 0.0, 1.916], [0.0, 3.613, 1.916], [-5.11, 0.0, 1.916], [-5.11, 3.613, 1.916], [-2.555, 6.323, 3.194], [-2.555, 2.71, 3.194], [0.0, 6.323, 3.194], [0.0, 2.71, 3.194], [-5.11, 6.323, 3.194], [-5.11, 2.71, 3.194], [-1.278, 1.807, 3.194], [-1.278, 5.42, 3.194], [-6.387, 1.807, 3.194], [-6.387, 5.42, 3.194], [-3.832, 1.807, 3.194], [-3.832, 5.42, 3.194], [-3.832, 4.514, 4.475], [-2.555, 3.606, 4.456], [-5.11, 3.612, 4.464], [-5.11, -0.0, 4.462], [-2.555, -0.002, 4.465], [0.0, 3.612, 4.465], [-1.28, 4.51, 4.467], [-0.001, 0.002, 4.461], [-6.387, 0.903, 4.477], [-3.836, 0.902, 4.467], [-1.279, 0.903, 4.469], [-6.388, 4.518, 4.48], [-2.554, 2.698, 5.738], [-3.83, 1.797, 5.732], [-2.56, 6.313, 5.747], [-3.832, 5.409, 5.743], [-1.283, 5.408, 5.732], [-1.278, 1.794, 5.737], [-6.391, 1.802, 5.742], [-6.386, 5.421, 5.742], [-5.113, 2.699, 5.757], [-7.667, 6.316, 5.756], [-5.11, 6.317, 5.754], [-0.002, 2.702, 5.758], [-2.556, -0.022, 6.994], [-5.111, 3.613, 6.996], [-2.557, 3.582, 6.994], [-5.108, -0.005, 6.995], [-0.003, 3.61, 6.996], [-0.004, -0.002, 6.996], [-1.278, 0.878, 7.023], [-3.837, 0.878, 7.015], [-3.834, 4.488, 7.025], [-1.278, 4.49, 7.022], [-6.393, 4.511, 7.042], [-6.388, 0.888, 7.04], [-2.555, 6.26, 8.282], [-2.554, 2.635, 8.283], [-3.814, 5.382, 8.304], [-1.288, 1.772, 8.302], [-3.822, 1.769, 8.299], [-1.292, 5.388, 8.301], [-6.392, 5.426, 8.319], [-6.383, 1.8, 8.317], [-5.107, 2.677, 8.351], [-5.101, 6.286, 8.35], [-0.01, 6.293, 8.347], [-0.001, 2.671, 8.347], [-0.017, 0.131, 9.404], [-5.09, 0.137, 9.4], [-5.092, 3.758, 9.397], [-0.012, 3.758, 9.39], [-2.552, 3.628, 9.424], [-2.555, 0.023, 9.424], [-3.806, 4.446, 9.566], [-1.296, 0.836, 9.563], [-3.81, 0.839, 9.565], [-1.299, 4.45, 9.561], [-6.387, 0.826, 9.614], [-6.384, 4.453, 9.616], [-2.553, 1.163, 11.556], [-2.552, 4.776, 11.556], [-6.384, 1.135, 11.898], [-6.384, 4.749, 11.898], [-0.65, 6.56, 12.339], [-4.453, 6.56, 12.34], [-4.454, 2.947, 12.34], [-0.65, 2.946, 12.338], [-2.549, 2.956, 14.06], [-2.549, 6.569, 14.06], [-6.381, 6.566, 14.144], [-6.381, 2.952, 14.144], [-4.455, 1.146, 14.937], [-4.455, 4.759, 14.937], [-0.644, 1.146, 14.93], [-0.644, 4.759, 14.93], [-2.547, 1.15, 17.113], [-2.547, 4.763, 17.113], [-6.384, 1.149, 17.109], [-6.384, 4.762, 17.109], [-4.462, 2.956, 17.156], [-4.462, 6.569, 17.156], [-0.635, 2.956, 17.153], [-0.635, 6.569, 17.153], [-2.541, 2.954, 19.339], [-2.541, 6.567, 19.339], [-6.393, 2.954, 19.331], [-6.393, 6.567, 19.331]]}, "structure_relaxed_in_r2scan": {"lattice_angstrom": [[0.0, 7.227, 0.0], [-7.665, 0.0, 0.0], [-1.861, 3.603, 34.201]], "species": ["Ge", "Ge", "Ge", "Ge", "Ge", "Ge", "Ge", "Ge", "Zr", "Zr", "Zr", "Zr", "N", "N", "N", "N", "N", "N", "B", "B", "B", "B", "B", "B", "N", "N", "N", "N", "B", "B", "B", "B", "B", "B", "N", "N", "N", "N", "N", "N", "N", "N", "B", "B", "B", "B", "B", "B", "N", "N", "N", "N", "N", "B", "B", "B", "B", "B", "B", "N", "N", "N", "N", "N", "N", "B", "B", "N", "B", "B", "B", "B", "N", "N", "N", "N", "N", "N", "B", "B", "B", "B", "B", "B", "N", "N", "N", "N", "N", "N", "B", "B", "B", "B", "B", "B", "N", "N", "N", "N", "N", "N", "B", "B", "B", "B", "B", "B", "N", "N", "N", "N", "N", "N", "B", "B", "B", "B", "B", "B", "N", "N", "N", "N", "N", "N", "B", "B", "B", "B", "B", "B", "N", "N", "N", "N", "N", "N", "B", "B", "B", "B", "B", "B", "N", "B", "B", "B", "B", "B", "N", "B", "N", "N", "N", "N", "N", "B", "N", "B", "B", "B", "B", "B", "N", "N", "N", "N", "B", "B", "B", "B", "B", "B", "N", "N", "N", "N", "N", "N", "N", "N", "B", "B", "B", "B", "B", "B", "N", "N", "N", "N", "B", "B", "B", "B", "B", "B", "N", "N", "N", "N", "N", "N", "Zr", "Zr", "Zr", "Zr", "Ge", "Ge", "Ge", "Ge", "Ge", "Ge", "Ge", "Ge", "Zr", "Zr", "Zr", "Zr", "Ge", "Ge", "Ge", "Ge", "Ge", "Ge", "Ge", "Ge", "Zr", "Zr", "Zr", "Zr"], "cartesian_positions_angstrom": [[-2.585, 1.308, -14.017], [-2.585, 4.921, -14.017], [-6.412, 1.317, -13.999], [-6.412, 4.93, -14.0], [-4.512, 4.889, -12.228], [-4.512, 1.276, -12.228], [-0.64, 1.275, -12.221], [-0.64, 4.889, -12.22], [-2.578, 3.073, -11.753], [-2.579, 6.686, -11.753], [-6.402, 6.723, -11.519], [-6.402, 3.11, -11.518], [-2.553, 2.718, -9.53], [-2.556, 6.33, -9.53], [-7.648, 6.284, -9.55], [-5.128, 6.281, -9.55], [-5.129, 2.668, -9.55], [-7.647, 2.675, -9.548], [-6.389, 1.811, -9.501], [-6.388, 5.424, -9.503], [-3.84, 5.567, -9.431], [-1.269, 1.962, -9.424], [-1.271, 5.575, -9.427], [-3.839, 1.959, -9.43], [-1.278, 4.523, -8.326], [-1.275, 0.907, -8.325], [-3.836, 4.518, -8.324], [-3.835, 0.906, -8.325], [-2.556, 3.654, -8.311], [-7.653, -0.004, -8.328], [-2.555, 0.042, -8.31], [-5.121, 7.219, -8.325], [-5.122, 3.606, -8.325], [-7.654, 3.614, -8.327], [-6.386, 0.866, -8.298], [-6.386, 4.482, -8.3], [-2.555, 2.726, -7.018], [-2.557, 6.336, -7.019], [-7.664, 6.328, -7.019], [-5.107, 6.321, -7.016], [-5.109, 2.709, -7.016], [0.0, 2.716, -7.02], [-6.389, 1.803, -7.022], [-1.273, 1.827, -7.014], [-1.273, 5.438, -7.012], [-3.835, 5.431, -7.008], [-3.835, 1.823, -7.011], [-6.388, 5.415, -7.021], [-1.279, 4.52, -5.75], [-6.386, 0.907, -5.742], [-1.277, 0.908, -5.752], [-3.835, 0.904, -5.749], [-3.833, 4.512, -5.745], [-7.662, 0.002, -5.746], [-2.555, 0.006, -5.744], [-5.114, -0.002, -5.746], [-5.112, 3.61, -5.745], [-2.554, 3.615, -5.741], [-7.662, 3.616, -5.748], [-6.384, 4.516, -5.744], [-2.558, 6.324, -4.469], [0.001, 6.324, -4.47], [-5.108, 6.324, -4.468], [-5.108, 2.711, -4.468], [-2.558, 2.708, -4.466], [-6.386, 1.81, -4.466], [-3.835, 1.806, -4.469], [-0.001, 2.712, -4.472], [-3.834, 5.42, -4.469], [-1.277, 5.423, -4.468], [-1.278, 1.809, -4.468], [-6.386, 5.421, -4.468], [-1.278, 4.517, -3.194], [-1.278, 0.903, -3.194], [-6.387, 4.517, -3.194], [-6.387, 0.903, -3.194], [-3.832, 4.517, -3.194], [-3.832, 0.903, -3.194], [0.0, 0.0, -3.194], [0.0, 3.613, -3.194], [-5.11, 0.0, -3.194], [-5.11, 3.613, -3.194], [-2.555, 0.0, -3.194], [-2.555, 3.613, -3.194], [0.0, 6.323, -1.916], [0.0, 2.71, -1.916], [-5.11, 6.323, -1.916], [-5.11, 2.71, -1.916], [-2.555, 6.323, -1.916], [-2.555, 2.71, -1.916], [-6.387, 1.807, -1.916], [-6.387, 5.42, -1.916], [-3.832, 1.807, -1.916], [-3.832, 5.42, -1.916], [-1.278, 1.807, -1.916], [-1.278, 5.42, -1.916], [-6.387, 0.903, -0.639], [-6.387, 4.517, -0.639], [-3.832, 0.903, -0.639], [-3.832, 4.517, -0.639], [-1.278, 0.903, -0.639], [-1.278, 4.517, -0.639], [-5.11, 3.613, -0.639], [-5.11, 7.227, -0.639], [-2.555, 3.613, -0.639], [-2.555, 7.227, -0.639], [0.0, 3.613, -0.639], [0.0, 7.227, -0.639], [-5.11, 2.71, 0.639], [-5.11, 6.323, 0.639], [-2.555, 2.71, 0.639], [-2.555, 6.323, 0.639], [-7.665, 2.71, 0.639], [-7.665, 6.323, 0.639], [-3.832, 5.42, 0.639], [-3.832, 1.807, 0.639], [-1.278, 5.42, 0.639], [-1.278, 1.807, 0.639], [-6.387, 5.42, 0.639], [-6.387, 1.807, 0.639], [-3.832, 4.517, 1.916], [-3.832, 0.903, 1.916], [-1.278, 4.517, 1.916], [-1.278, 0.903, 1.916], [-6.387, 4.517, 1.916], [-6.387, 0.903, 1.916], [-2.555, 0.0, 1.916], [-2.555, 3.613, 1.916], [0.0, 0.0, 1.916], [0.0, 3.613, 1.916], [-5.11, 0.0, 1.916], [-5.11, 3.613, 1.916], [-2.555, 6.323, 3.194], [-2.555, 2.71, 3.194], [0.0, 6.323, 3.194], [0.0, 2.71, 3.194], [-5.11, 6.323, 3.194], [-5.11, 2.71, 3.194], [-1.278, 1.807, 3.194], [-1.278, 5.42, 3.194], [-6.387, 1.807, 3.194], [-6.387, 5.42, 3.194], [-3.832, 1.807, 3.194], [-3.832, 5.42, 3.194], [-3.833, 4.518, 4.471], [-2.554, 3.616, 4.467], [-5.111, 3.618, 4.467], [-5.111, 0.004, 4.466], [-2.554, 0.003, 4.467], [-0.001, 3.616, 4.467], [-1.275, 4.519, 4.47], [0.001, 0.003, 4.466], [-6.388, 0.905, 4.467], [-3.834, 0.904, 4.47], [-1.275, 0.904, 4.47], [-6.39, 4.517, 4.466], [-2.555, 2.708, 5.742], [-3.832, 1.807, 5.747], [-2.554, 6.324, 5.743], [-3.832, 5.422, 5.748], [-1.278, 5.42, 5.747], [-1.278, 1.807, 5.746], [-6.387, 1.809, 5.742], [-6.387, 5.422, 5.741], [-5.112, 2.712, 5.745], [-7.664, 6.324, 5.743], [-5.112, 6.327, 5.745], [0.002, 2.71, 5.743], [-2.557, -0.003, 7.02], [-5.109, 3.629, 7.008], [-2.555, 3.609, 7.019], [-5.107, 0.017, 7.009], [-0.003, 3.628, 7.005], [-0.002, 0.018, 7.004], [-1.276, 0.904, 7.016], [-3.835, 0.906, 7.02], [-3.835, 4.518, 7.02], [-1.276, 4.518, 7.018], [-6.389, 4.533, 7.019], [-6.386, 0.92, 7.019], [-2.556, 6.291, 8.298], [-2.554, 2.678, 8.299], [-3.822, 5.417, 8.327], [-1.291, 1.802, 8.323], [-3.82, 1.804, 8.328], [-1.291, 5.418, 8.324], [-6.388, 5.464, 8.311], [-6.389, 1.85, 8.31], [-5.108, 2.713, 8.321], [-5.108, 6.33, 8.323], [-0.004, 6.33, 8.321], [-0.005, 2.716, 8.323], [-0.008, 0.156, 9.424], [-5.102, 0.151, 9.431], [-5.103, 3.762, 9.43], [-0.008, 3.768, 9.425], [-2.556, 3.618, 9.502], [-2.555, 0.004, 9.502], [-3.815, 4.476, 9.549], [-1.296, 0.865, 9.547], [-3.813, 0.864, 9.55], [-1.296, 4.478, 9.546], [-6.388, 0.911, 9.529], [-6.388, 4.523, 9.529], [-2.54, 1.3, 11.52], [-2.541, 4.914, 11.519], [-6.364, 1.262, 11.752], [-6.365, 4.875, 11.752], [-0.638, 6.693, 12.22], [-4.432, 6.693, 12.226], [-4.432, 3.079, 12.226], [-0.638, 3.079, 12.22], [-2.531, 3.115, 13.999], [-2.531, 6.728, 13.999], [-6.357, 6.719, 14.016], [-6.357, 3.106, 14.016], [-4.444, 1.3, 14.895], [-4.444, 4.913, 14.895], [-0.607, 1.299, 14.88], [-0.607, 4.912, 14.88], [-2.526, 1.296, 17.065], [-2.526, 4.909, 17.065], [-6.361, 1.294, 17.058], [-6.361, 4.907, 17.058], [-4.444, 3.1, 17.142], [-4.444, 6.714, 17.142], [-0.613, 3.103, 17.136], [-0.613, 6.716, 17.136], [-2.532, 3.105, 19.32], [-2.532, 6.718, 19.32], [-6.36, 3.106, 19.306], [-6.36, 6.719, 19.306]]}}], "notes_on_the_results": {"notes": ["the search could add or remove atoms at the chemical potentials given, as if from a reservoir, and the interface energy includes what that gained; had the two crystals been their only source, with pure elements left over, the same cells would give 3.18 J/m², or less if those elements reacted in turn"]}, "run_times": ["structure search with the learned potential PET-MAD, 4 runs (193 to 232 atoms): 1,276 to 1,567 s each on 16 vCPUs (AMD EPYC).", "r²SCAN relaxation in our DFT code, 2 runs (232 atoms): 524 to 591 s each on 16 vCPUs (Intel Xeon).", "r²SCAN single point in our DFT code (232 atoms): 1,732 s on 16 vCPUs (Intel Xeon).", "r²SCAN single point in our DFT code (232 atoms): 257 s on 16 vCPUs (Intel Xeon)."]}